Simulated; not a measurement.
{"formula": "Pb3O4", "space_group": "P4_2/mbc", "property": "electric field gradients and quadrupole couplings", "method": {"name": "r²SCAN", "program": "dft", "known_error": "In our tests on 74 crystals, 83 quadrupole couplings of various elements lay typically 10% from the measured ones, and within 25% four times in five, though small ones can be far off."}, "notes": ["The gradients are for atoms at rest. Vzz is the tensor's principal value of largest size. A coupling is the size of eQVzz/h, for the isotope's tabulated quadrupole moment Q (Stone, IAEA, INDC(NDS)-0833, 2021). A site's number counts its element's sites in the structure's order.", "Spin–orbit coupling is left out, which can move the gradients at and beside Pb. In our tests it moved some heavy elements' by next to nothing, and Bi's in Bi₂Se₃ by over half.", "We haven't compared a gradient at Pb1 and Pb2 with measurement, so the known error doesn't cover it.", "The remaining notes are on the crystal's structure and ground state.", "The gap in r²SCAN is typically 20 to 30% too narrow, by our tests."], "values": {"sites": {"Pb1": {"Vzz_1e21_V_per_m2": 14.7, "asymmetry": 0.43}, "Pb2": {"Vzz_1e21_V_per_m2": -29.5, "asymmetry": 0.54}, "O1": {"Vzz_1e21_V_per_m2": -8.44, "asymmetry": 0.47, "Vzz_axis": "at 90° to its shortest bond (to Pb)", "isotope": "17O", "quadrupole_coupling_size_MHz": 5.22, "highest_NQR_line_MHz": 1.51}, "O2": {"Vzz_1e21_V_per_m2": -5.86, "asymmetry": 0.54, "Vzz_axis": "at right angles to c", "isotope": "17O", "quadrupole_coupling_size_MHz": 3.63, "highest_NQR_line_MHz": 1.04}}}, "structure": {"cell": {"a": 8.903, "c": 6.629}, "sites": [["Pb", "4d", 0, 0.5, 0.25], ["Pb", "8h", 0.1453, 0.1641, 0], ["O", "8g", 0.329, 0.829, 0.25], ["O", "8h", 0.0946, 0.6341, 0]], "relaxed_in": "r²SCAN", "starting_structure": "a measured one from the Crystallography Open Database"}, "ground_state": {"method": "r²SCAN", "program": "dft", "energy_above_hull_meV_per_atom": 0, "magnetic_order": "none"}, "notes_on_the_results": {"notes": ["By Löwdin's projections, O1's p orbital along the axis of Vzz holds 1.84 electrons, and the two across it 1.57 each on average; O2's p orbital along the axis of Vzz holds 1.76 electrons, and the two across it 1.60 each on average. These counts move charge from anions to cations, so they compare only between sites with like neighbours, and to about 0.03 electron. They can explain a change of tens of percent in a gradient, but no smaller one.", "The remaining notes are on the crystal's structure and ground state.", "The crystal's relaxation began in space group Pbam with 28 atoms in the primitive cell, and ended within 0.03 Å of the higher symmetry of space group P4_2/mbc."]}, "run_times": {"this_property": ["r²SCAN single point with electric field gradients (28 atoms, 72 k-points): 12 s on 16 vCPUs (Intel Xeon).", "r²SCAN single point (28 atoms, 72 k-points): 19 s on 16 vCPUs (AMD EPYC).", "Together these used 8.3 vCPU-minutes."]}}